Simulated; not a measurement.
{"formula": "KLaMgBr6", "space_group": "P-31c", "property": "Bader charges", "method": {"name": "r²SCAN+rVV10, with Bader's analysis of the density", "program": "our DFT code", "known_error": "In our tests on over 100 crystals, our DFT code's and VASP's mean charges of an element differed by 0.01 e in the median, and by about 0.3 e at most, in perchlorates, where our DFT code's match a calculation with all the electrons."}, "notes": ["A Bader charge is not an oxidation state: in a salt it's usually smaller, and in an alloy it also counts how the atoms share the space.", "Our own script averages the atoms' charges, and gives any maximum of the density on a bond between two like atoms of a non-metal or metalloid to those atoms.", "The remaining notes are on the crystal's structure and ground state.", "The gap of a halide in r²SCAN+rVV10 is typically 25 to 35% too narrow, by our tests."], "values": {"mean_charges_e": {"K": 0.86, "La": 2.03, "Mg": 1.72, "Br": -0.77}, "mean_basin_volumes_Å3": {"K": 22.1, "La": 21.9, "Mg": 6.0, "Br": 42.8}}, "structure": {"cell": {"a": 7.294, "c": 13.582}, "sites": [["K", "2b", 0, 0, 0], ["La", "2c", "1/3", "2/3", 0.25], ["Mg", "2d", "2/3", "1/3", 0.25], ["Br", "12i", 0.0272, 0.3798, 0.6331]], "relaxed_in": "r²SCAN+rVV10", "starting_structure": "a calculated one from the Alexandria database"}, "ground_state": {"method": "r²SCAN+rVV10", "program": "our DFT code", "energy_above_hull_meV_per_atom": 68, "magnetic_order": "none"}, "run_times": {"this_property": ["Our DFT code, r²SCAN+rVV10 single point with Bader charges (18 atoms, 75 k-points): 16 s on 16 vCPUs (Intel Xeon)."]}}